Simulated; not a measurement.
{"formula": "C17H9ClO3", "space_group": "P-1", "property": "refractive index and optical absorption", "method": {"name": "r²SCAN+rVV10 by independent particles, moved to HSE06's gap, without excitons, local fields, phonons or spin–orbit coupling", "program": "dft", "known_error": "In our tests on three crystals of molecules or rare-gas atoms the refractive index was 6 to 9% too high, partly because their relaxed cells are denser than the measured ones."}, "notes": ["Local fields, which are strong in a molecule or a molecular ion, would lower the index most along its bonds, and can halve the birefringence, though they hardly changed a carbonate's.", "The onsets rest on HSE06's gap, which is too narrow in such crystals, and leave out excitons, which lower a real edge and so take back much of that error, or reverse it. In our two tests, that gap lay 0.3 and 0.4 eV above the measured edge of absorption.", "Coordinates of k are in the reciprocal axes of the conventional cell.", "The remaining notes are on the crystal's structure and ground state.", "In a crystal of molecules, the gap in r²SCAN+rVV10 was typically 35 to 45% narrower than by G₀W₀ in our tests."], "structure": {"cell": {"a": 8.178, "b": 8.544, "c": 10.671, "alpha": 68.53, "beta": 78.45, "gamma": 68.15}, "sites": [["C", "2i", 0.0251, 0.0719, 0.2507], ["C", "2i", 0.0737, 0.1997, 0.5385], ["C", "2i", 0.0952, 0.8088, 0.4494], ["C", "2i", 0.143, 0.944, 0.3449], ["C", "2i", 0.1416, 0.9401, 0.7358], ["C", "2i", 0.1791, 0.7219, 0.0686], ["C", "2i", 0.1923, 0.0732, 0.6328], ["C", "2i", 0.2113, 0.5604, 0.0573], ["C", "2i", 0.2366, 0.8578, 0.9613], ["C", "2i", 0.2957, 0.8253, 0.8225], ["C", "2i", 0.302, 0.5098, 0.9401], ["C", "2i", 0.3439, 0.3355, 0.9397], ["C", "2i", 0.352, 0.6349, 0.8258], ["C", "2i", 0.3757, 0.0476, 0.6462], ["C", "2i", 0.4322, 0.2872, 0.8274], ["C", "2i", 0.4401, 0.5866, 0.7134], ["C", "2i", 0.4796, 0.4129, 0.7143], ["H", "2i", 0.0635, 0.1755, 0.1691], ["H", "2i", 0.1174, 0.7529, 0.1603], ["H", "2i", 0.1721, 0.459, 0.1411], ["H", "2i", 0.188, 0.7117, 0.523], ["H", "2i", 0.2749, 0.9488, 0.3396], ["H", "2i", 0.3074, 0.2373, 0.028], ["H", "2i", 0.4631, 0.1518, 0.8293], ["H", "2i", 0.4788, 0.6833, 0.6252], ["H", "2i", 0.4531, 0.6241, 0.374], ["O", "2i", 0.2321, 0.9969, 0.971], ["O", "2i", 0.433, 0.9012, 0.7561], ["O", "2i", 0.4719, 0.1308, 0.5793], ["Cl", "2i", 0.1363, 0.3615, 0.4065]], "relaxed_in": "r²SCAN+rVV10", "starting_structure": "a measured one from the Crystallography Open Database"}, "values": {"refractive_index_at_long_wavelengths": 1.85, "electronic_permittivity": 3.43, "refractive_index_at_589_nm": 1.93, "refractive_index_at_589_nm_by_polarisation": {"at 27° from a": 1.76, "at 32° from c": 1.94, "at 21° from b": 2.08}, "birefringence_at_long_wavelengths": 0.274, "birefringence_at_589_nm": 0.321, "abbe_number": 13, "onset_of_direct_absorption_at_1_per_μm_eV": 3.43, "onset_above_band_gap_eV": 0.09, "onset_of_direct_absorption_at_10_per_μm_eV": 3.45, "direct_absorption_at_589_nm_per_μm": 0, "efficiency_of_an_ideal_solar_cell_0.5_μm_thick_by_direct_absorption_percent": 1.5}, "ground_state": {"method": "r²SCAN+rVV10", "program": "dft", "energy_above_hull_meV_per_atom": 265, "magnetic_order": "none"}, "notes_on_the_results": {"notes": ["Every transition is moved up by 0.76 eV, which makes the least direct gap 3.43 eV, as in HSE06. The band gap in HSE06 is 3.34 eV, and without phonons nothing is absorbed between the two.", "The transition across r²SCAN+rVV10's least direct gap, at a point near k = (0.28, 0.55, 0.4), is weak: its Kane energy 2|p|²/m is 0.27 eV, as a mean over polarisations. The first transition at that point whose mean Kane energy is 1 eV or more lies 1.90 eV higher. But absorption is strong just above that gap, so the transition across the least direct gap doesn't describe the edge.", "Some polarisation reaches 1 per μm at 3.43 eV, and at 3.77 eV all of them do, a spread of 0.34 eV. The first polarisation lies at 42° from c and the last at 29° from a, 79° apart.", "Up to 10 eV, the mean ε₂, smoothed by 0.1 eV, has 5 peaks, of which the lowest in energy and the most prominent are 2.1 at 3.7 eV, 2.8 at 4.1 eV, 5.5 at 5.5 eV and 1.2 at 7.7 eV."]}, "run_times": {"this_property": ["HSE06 single point with band energies (60 atoms, 18 k-points, bands at 8 k-points): 1.8 min on 32 vCPUs (Intel Xeon).", "r²SCAN+rVV10 single point with independent-particle optics (60 atoms, 36 k-points, 253 bands, k·p interpolation between the k-points): 38 s on 16 vCPUs (AMD EPYC).", "r²SCAN+rVV10 single point with independent-particle optics (60 atoms, 36 k-points, 1 k-point for the optics, 86 empty bands): 44 s on 16 vCPUs (Intel Xeon).", "Together these used 79 vCPU-minutes."]}}